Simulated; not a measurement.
{"formula": "BaLaMg4Pt2", "space_group": "Amm2", "property": "optical response and colour of a metal", "method": {"name": "r²SCAN", "program": "dft", "known_error": "In our tests on 21 metals, its reflectance near 633 nm missed the measured one by 4 percentage points in the median, but by 19 to 28 in copper, TiN and AuAl₂, and in an earlier test by 38 in VN."}, "notes": ["The spectrum is that of independent particles, without local fields or spin–orbit coupling. The free electrons' damping isn't calculated, but taken as 0.1 eV. The transitions between bands are smeared by 0.1 eV, and their lifetimes, which would smooth peaks and dips, are left out.", "A reflectance is a flat surface's at normal incidence, and the colour is that of its mirror reflection in daylight. They and ε are means over polarisations. The film is free-standing and has that mean ε, and the sunlight is AM1.5G. The sphere is far smaller than the wavelength, and a value for a range is a mean over photon energy.", "r²SCAN misplaces the f levels of La, so the transitions from or to them are unreliable.", "The lowest plasmon is taken as the first energy at which ε₁ rises through zero with an ε₂ under 2, or under 5 if that zero is sharp. The strongest peak of energy loss can lie far higher. Over 8 eV ε₁ often grazes zero, so the plasmon can be many eV wide, and another zero could have counted. Its energy hasn't been tested against measurement."], "values": {"unscreened_plasma_energy_of_free_electrons_eV": 3.14, "least_unscreened_plasma_energy_over_polarisations_eV": 2.35, "polarisation_of_plasmon_and_onset": "along b", "lowest_plasmon_eV": 9.91, "interband_onset_eV": null, "reflectance_percent": {"450 nm": 51, "550 nm": 57, "633 nm": 58, "650 nm": 57}, "permittivity_at_633_nm": {"ε1": -4.5, "ε2": 19}, "interband_ε2": {"0.5 eV": 70, "0.75 eV": 44, "1 eV": 30, "1.25 eV": 23, "1.5 eV": 18, "2 eV": 18, "3 eV": 9.2, "5 eV": 4.7}, "plasmonic_quality_−ε1/ε2_at_633_nm": 0.24, "colour_CIELAB": {"L*": 80, "a*": 0, "b*": 5, "C*": 5}, "sunlight_absorbed_by_an_opaque_piece_percent": 41, "daylight_through_a_10_nm_film_percent": 30, "width_of_hyperbolic_range_eV": 0.0, "absorption_of_a_small_sphere_in_water_um2_per_um3": {"400 to 700 nm": 22, "700 to 1350 nm": 6.5}, "mean_interband_ε2_from_800_to_2500_nm": 34}, "structure": {"cell": {"a": 8.299, "b": 4.327, "c": 11.04}, "sites": [["Ba", "2a", 0, 0, 0], ["La", "2b", 0.5, 0, 0.1156], ["Mg", "4c", 0.1946, 0, 0.721], ["Mg", "4c", 0.3115, 0, 0.3928], ["Pt", "2a", 0, 0, 0.2788], ["Pt", "2b", 0.5, 0, 0.8285]], "relaxed_in": "r²SCAN", "starting_structure": "a calculated one from the Open Quantum Materials Database"}, "ground_state": {"method": "r²SCAN", "program": "dft", "energy_above_hull_meV_per_atom": 28, "magnetic_order": "none"}, "notes_on_the_results": {"notes": ["The free electrons' plasma energy is 3.14 eV (3.0 along a, 3.9 along b and 2.4 along c). The plasmon is given for light polarised along b, where the crystal conducts best. With the transitions between bands, the lowest plasmon lies at 9.91 eV, where that polarisation's ε₁ rises through zero and ε₂, with the free electrons' part, is 1.1.", "For light polarised along b, the ε₂ of the transitions between bands is already over 1 at 0.3 eV, the lowest energy that is looked at, so no onset is given. A clear window, in which it stays under 1 just above the plasmon, is looked for only where the plasmon lies under 5 eV.", "At 633 nm, depending on the polarisation, it reflects 55% along a, 62% along b and 56% along c, a contrast of 7 points.", "The absorption of a small sphere of it in water has no strong, clear peak between 0.5 and 5 eV, but rises to 99 μm² per μm³ by 5 eV. The sphere's plasmon needs ε₁ near −3.5 and a small ε₂.", "From 1.43 eV to 1.87 eV, ε₁ is negative for one polarisation and positive for another, and that is the widest of several such stretches. But to count as hyperbolic it has to be larger in size than ε₂ in both, and no such range is 0.05 eV wide. Within that stretch it comes nearest at 1.64 eV, where ε is −5.5 + 15i along a, −1.8 + 20i along b and 2.2 + 19i along c."]}, "run_times": {"this_property": ["r²SCAN single point with independent-particle optics (8 atoms, 288 k-points, 144-point k-mesh for the optics, 133 bands, k·p interpolation between the k-points): 2.3 min on 4 vCPUs (AMD EPYC)."]}}